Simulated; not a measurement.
{"formula": "La8CSe4S3", "space_group": "R-3m", "property": "band gap", "method": {"name": "HSE06, without phonons or spin–orbit coupling", "program": "dft", "known_error": "In our tests HSE06 closed several narrow gaps, of up to 0.3 eV, and an optical one of 0.75 eV. A zero can also be false where the real crystal has a lower symmetry."}, "notes": ["The calculation keeps the crystal's symmetry, so it could miss a gap that needs orbitals or charges to order, or atoms to pair."], "structure": {"cell": {"a": 8.351, "c": 20.849}, "sites": [["La", "6c", 0, 0, 0.2551], ["La", "18h", 0.1559, 0.8441, 0.0738], ["C", "3a", 0, 0, 0], ["Se", "3b", 0, 0, 0.5], ["Se", "9d", 0.5, 0, 0.5], ["S", "9e", 0.5, 0, 0]], "relaxed_in": "r²SCAN+rVV10", "starting_structure": "a calculated one from the Alexandria database"}, "values": {"band_gap_eV": 0.0}, "ground_state": {"method": "r²SCAN+rVV10", "program": "dft", "energy_above_hull_meV_per_atom": 0, "band_gap_eV": 0.0, "magnetic_order": "none"}, "run_times": {"this_property": ["HSE06 single point with band energies (16 atoms, 50 k-points, bands at 9 k-points): 75 s on 16 vCPUs (AMD EPYC)."]}}